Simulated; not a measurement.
{"formula": "Sr3Ta6Si4O26", "space_group": "P-62m", "property": "Seebeck coefficient against doping and temperature", "of": {"carriers": "holes"}, "method": {"name": "Boltzmann equation at a constant relaxation time, on r²SCAN's bands with spin–orbit coupling", "program": "The DFT code and BoltzTraP2 26.3.1", "known_error": "In our only tests with gaps over 1 eV in r²SCAN, on three oxides and TiCoSb, whose gaps reach 2.2 eV, it fell short of all 14 measured coefficients, typically by a third."}, "notes": ["BoltzTraP2 interpolated the bands from 134 k-points that symmetry leaves distinct, and misses further points near the edges by about 1 meV.", "Each mass is that of one parabolic band with as many holes and the same conductivity or Seebeck coefficient.", "The values without an axis are for grains of all orientations side by side.", "While one sign of carrier conducts, the coefficient depends on how the relaxation time changes with energy, and not on its length. The second set of values has scattering in proportion to the density of states, which in doped crystals missed measurements by more, nearly always falling short, and sometimes had the wrong sign.", "Doping only moves the Fermi level in the static crystal's bands, which is crude at 10²¹ per cm³. Phonon drag and polarons are left out, and whether the crystal can be so doped or so heated isn't calculated.", "The remaining notes are on the crystal's structure and ground state.", "In a wide-gap oxide of Ti, V, Nb, Ta, Mo or W, the gap in r²SCAN is typically 0 to 15% below the measured edge of absorption, by our tests."], "caution": "Some of these results are doubtful; see the notes after them.", "structure": {"cell": {"a": 8.932, "c": 7.633}, "sites": [["Sr", "3f", 0.3993, 0, 0], ["Ta", "6i", 0.7616, 0, 0.255], ["Si", "4h", "1/3", "2/3", 0.2891], ["O", "2d", "1/3", "2/3", 0.5], ["O", "3f", 0.7848, 0, 0], ["O", "3g", 0.713, 0, 0.5], ["O", "6i", 0.187, 0, 0.2713], ["O", "12l", 0.1774, 0.6868, 0.2061]], "relaxed_in": "r²SCAN", "starting_structure": "a measured one from the Crystallography Open Database"}, "values": {"net_doping_per_cm3": [1e+18, 1e+19, 1e+20, 1e+21], "seebeck_coefficient_microvolt_per_K": {"300 K": [790, 592, 393, 188], "600 K": [806, 608, 409, 205], "900 K": [838, 639, 441, 242]}, "seebeck_coefficient_with_scattering_by_density_of_states_microvolt_per_K": {"300 K": [800, 601, 403, 200], "600 K": [830, 631, 432, 231], "900 K": [868, 670, 472, 274]}, "seebeck_coefficient_by_axis_microvolt_per_K": {"a": {"300 K": [748, 550, 351, 144], "600 K": [809, 610, 412, 216], "900 K": [849, 651, 453, 256]}, "c": {"300 K": [800, 601, 402, 196], "600 K": [806, 608, 409, 203], "900 K": [835, 637, 438, 239]}}, "conductivity_over_relaxation_time_1e18_per_ohm_m_s": {"300 K": [0.0021, 0.021, 0.21, 2.1], "600 K": [0.0016, 0.016, 0.16, 1.5], "900 K": [0.0013, 0.013, 0.13, 1.2]}, "conductivity_over_relaxation_time_by_axis_1e18_per_ohm_m_s": {"a": {"300 K": [0.00058, 0.0058, 0.057, 0.49], "600 K": [0.00037, 0.0037, 0.036, 0.33], "900 K": [0.00031, 0.0031, 0.031, 0.3]}, "c": {"300 K": [0.0052, 0.052, 0.52, 5.2], "600 K": [0.0041, 0.041, 0.41, 3.9], "900 K": [0.0033, 0.033, 0.33, 3.1]}}, "fermi_level_below_the_valence_band_top_eV": {"300 K": [-0.19, -0.13, -0.07, 0.0], "600 K": [-0.41, -0.29, -0.17, -0.05], "900 K": [-0.65, -0.47, -0.29, -0.1]}, "conductivity_mass_in_electron_masses": {"300 K": [13, 13, 13, 14], "600 K": [18, 18, 18, 19], "900 K": [22, 22, 22, 23]}, "seebeck_mass_in_electron_masses": {"300 K": [10, 10, 9.8, 8.6], "600 K": [5.6, 5.6, 5.6, 5.0], "900 K": [4.8, 4.8, 4.8, 4.5]}, "highest_power_factor_over_relaxation_time_1e10_W_per_m_K2_s": {"300 K": 7.3, "600 K": 6.4, "900 K": 7.2}, "doping_at_that_power_factor_per_cm3": {"300 K": 1e+21, "600 K": 1e+21, "900 K": 1e+21}, "seebeck_coefficient_at_that_power_factor_microvolt_per_K": {"300 K": 191, "600 K": 205, "900 K": 242}, "gap_of_these_bands_eV": 3.69}, "ground_state": {"method": "r²SCAN", "program": "dft", "energy_above_hull_meV_per_atom": 5, "magnetic_order": "none"}, "notes_on_the_results": {"notes": ["The holes are so heavy that they may hop rather than move in bands, which the calculation assumes.", "The bands have a gap of 3.69 eV, against a gap of 3.73 eV without spin–orbit coupling.", "Within 0.3 eV of their top, the valence bands have maxima at Γ (one valley, shared by 2 bands), at K (2 valleys, 0.13 eV lower) and at L (3 valleys, in one spin–orbit branch, 0.30 eV lower). Valleys with a barrier of under 15 meV between them count as one. Where the coupling parts the spins, a valley that is named for a point may lie beside it.", "The highest power factor is sought among the dopings of 10¹⁷ to 10²¹ per cm³ that give the coefficient the carriers' own sign, and leave the Fermi level within 0.5 eV of the gap. At 600 and 900 K it is still rising at one of those limits."]}, "run_times": {"this_property": ["r²SCAN+SOC single point with band energies, 3 runs (39 atoms, 3×3×3 k-mesh): from 66 s (bands at 15 k-points) to 2.9 min (bands at 69 k-points) on 16 vCPUs (Intel Xeon), summing to 6.9 min.", "BoltzTraP2, band interpolation and Boltzmann transport (39 atoms, 58 bands, 134 irreducible k-points): 9 s on 4 vCPUs (AMD EPYC).", "BoltzTraP2, band interpolation and search for valleys (39 atoms, 58 bands, 134 irreducible k-points): 3 s on 4 vCPUs (AMD EPYC).", "Together these used 1.9 vCPU-hours."]}}